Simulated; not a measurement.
{"formula": "Ca2Mg2GeSi", "space_group": "P4mm", "property": "point defect", "of": {"defect": "Mg vacancy"}, "method": {"name": "r²SCAN supercell at one k-point, searched from several starting structures in PBEsol, corrected for its size, and set against HSE06's band edges", "program": "VASP 6.6.1, with our DFT code for the band edges and the permittivity, and pydefect 0.10.1 for the correction"}, "notes": ["Charges from +2 to −2 were calculated, in a supercell of 48 atoms whose images lie 11.4 Å apart. There, at one mean-value k-point, away from Γ, VASP relaxed 20 defect structures with PBEsol, and then, with r²SCAN, the best at each charge that the defect held. A relaxation stops, often at its first step in the second functional, once it is predicted to gain under 4 meV more in the first or 8 meV in the second, and that gain is counted. One that runs out of steps may have up to 50 meV left. The size correction (after Kumagai and Oba) uses a static permittivity of 23 to 27 by axis, from our DFT code's perturbation theory with r²SCAN. That functional gives this crystal a direct gap of only 0.32 eV, so the permittivity is a rough one, from a coarse k-mesh that avoids the points of high symmetry.", "At a charge of 0 or above, the vacancy's holes can bond the anions around it in many ways. So further starting structures brought those anions together, or moved one towards the empty site. The most promising new structures, if any, were also relaxed in r²SCAN, and count where it finds them clearly lower. A still lower one isn't ruled out."], "caution": "Some of these results are doubtful; see the notes after them.", "structure": {"cell": {"a": 4.391, "c": 7.295}, "sites": [["Ca", "1a", 0, 0, 0], ["Ca", "1b", 0.5, 0.5, 0.3086], ["Mg", "2c", 0.5, 0, 0.6554], ["Ge", "1a", 0, 0, 0.4214], ["Si", "1b", 0.5, 0.5, 0.8853]], "relaxed_in": "r²SCAN", "starting_structure": "a calculated one from the Open Quantum Materials Database"}, "values": {"host_band_gap_eV": 0.5, "stable_charges": [0, -1, -2], "transition_levels": [{"charges": "0/-1", "above_valence_band_eV": 0.01, "below_conduction_band_eV": 0.48, "kind": "shallow acceptor"}, {"charges": "-1/-2", "above_valence_band_eV": 0.04, "below_conduction_band_eV": 0.45, "kind": "shallow acceptor"}], "formation_energy_with_fermi_level_at_valence_band_top_eV": {"0": 1.76, "-1": 1.77, "-2": 1.82}, "formation_energy_with_fermi_level_in_mid_gap_eV": 1.32, "growth_for_these_energies": {"favours_the_defect": "most", "chemical_potentials_from_elements_at_0_K_eV": {"Mg": -0.29}, "in_equilibrium_with": ["the phases into which the crystal would decompose, in its place", "solid CaMgSi from the Materials Project", "solid CaSi from the Materials Project"]}, "opposite_growth": {"chemical_potentials_from_elements_at_0_K_eV": {"Mg": 0.0}, "in_equilibrium_with": ["the phases into which the crystal would decompose, in its place", "elemental Mg"], "adds_to_formation_energy_eV": 0.29}}, "ground_state": {"method": "r²SCAN", "program": "our DFT code", "energy_above_hull_meV_per_atom": 24, "magnetic_order": "none"}, "notes_on_the_results": {"notes": ["Aligned by the mean electrostatic potential, HSE06's valence-band top lies 0.16 eV below r²SCAN's, and its conduction-band bottom 0.06 eV above r²SCAN's, whose gap is 0.28 eV with the supercell's settings. Unless it is said below, a deep level stays put while those edges move, so its depth changes by that edge's shift.", "The level (0/−1) is shallow: no deeper state of its hole was found by a search that began in PBEsol, and a hydrogen-like model with a calculated band mass of 0.52 free-electron masses binds it by roughly 0.011 eV. The level (−1/−2) is shallow: no deeper state of its hole was found by a search that began in PBEsol, and a hydrogen-like model with a calculated band mass of 0.52 free-electron masses binds it by roughly 0.044 eV.", "At a charge of −2, its 2 nearest Si (at first 2.76 Å away) move about 0.1 Å outwards, its 2 nearest Ge (at first 2.78 Å away) move about 0.1 Å outwards, its 4 nearest Mg (at first 3.10 Å away) move about 0.1 Å inwards, and its 4 nearest Ca (at first 3.34 Å away) move about 0.15 Å inwards.", "These energies put the crystal 24 meV per atom above its competing phases of other formulas, which is within the functional's error, so it is taken as level with them, which narrows the chemical potentials' range or fixes them.", "With the Fermi level at the valence-band top, the formation energy is 3.00 eV at a charge of +2. By these runs that charge is never stable, and in a larger cell the defect may not keep it.", "The remaining notes are on the crystal's structure and ground state.", "In r²SCAN, a gap as narrow as this crystal's is often half the real one, or less."], "on_the_method": {"known_error": "This sort of defect wasn't checked systematically, but donors' levels deeper than 0.1 eV were 0.4 eV from measured ones on average, and anion vacancies' 0.6 eV; formation energies were 0.5 eV off for Schottky and Frenkel pairs, nearly all in halides, and a like calculation of neutral oxygen vacancies was 0.8 eV off."}}, "run_times": {"this_property": ["Our DFT code, r²SCAN single point (6 atoms, 64 k-points): 7 s on 4 vCPUs (Intel Xeon).", "Our DFT code, HSE06 single point with band energies, 6 runs (6 atoms, 108 k-points): from 31 s (bands at 4 k-points) to 97 s (bands at 6 k-points) on 16 vCPUs, summing to 6.1 min.", "Our DFT code, r²SCAN single point with band energies (6 atoms, 128 k-points, bands at 4 k-points): 9 s on 4 vCPUs (Intel Xeon).", "Our DFT code, r²SCAN DFPT permittivity and Born charges with their ground state (6 atoms, 75 k-points): 3.2 min on 4 vCPUs (Intel Xeon).", "Our DFT code, r²SCAN DFPT Γ-point phonons with their ground state (6 atoms, 75 k-points): 10 min on 4 vCPUs (Intel Xeon).", "pydefect, finite-size charge corrections, 15 runs: 2 to 3 s each on 4 vCPUs (AMD EPYC), summing to 31 s.", "Its runs, timed or not, include those on the perfect crystal, and any on an element, but not those behind its hull of competing phases."]}}